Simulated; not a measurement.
{"formula": "Ti7NbN8", "space_group": "Fm-3m", "property": "dilute substitutional solute", "of": {"solute": "Si"}, "method": {"name": "r²SCAN supercell, relaxed in a fixed cell and corrected for its strain", "program": "dft", "known_error": "In pure non-magnetic metals, plain r²SCAN missed 22 measured heats of solution by 0.13 eV on average and up to 0.5, 32 changes of volume by 0.6 Å³ and up to 3.8, with transition metals' the worst, and 18 bindings with a vacancy by 0.07 eV and up to 0.2, and all three heats at saturation were 0.3 to 0.7 eV too high; no compound was checked."}, "notes": ["One atom of Si took the place of one of Nb or Ti or N in a supercell of 96 atoms that repeats every 10.4 Å, and the atoms were relaxed in the fixed cell. Each of five unlike sites was calculated.", "No site between the atoms was calculated. Each relaxation kept its starting symmetry, so a lower form with less would have been missed. Zero-point motion and the entropy of vibrations are left out.", "An element's sites are numbered in the order in which the structure lists them."], "values": {"replaces": "Nb", "heat_of_solution_from_its_element_eV": 0.42, "chemical_potential_of_the_replaced_atom_for_that_heat_from_its_element_eV": -1.65, "heat_of_solution_at_saturation_eV": 1.77, "change_of_volume_Å3_per_solute_atom": -5.6}, "structure": {"cell": {"a": 8.515}, "sites": [["Ti", "4a", 0, 0, 0], ["Ti", "24d", 0, 0.25, 0.25], ["Nb", "4b", 0.5, 0.5, 0.5], ["N", "8c", 0.25, 0.25, 0.25], ["N", "24e", 0.2461, 0, 0]], "relaxed_in": "r²SCAN", "starting_structure": "an ordered model of a disordered alloy, made by putting other elements into a structure from the Materials Project or the Crystallography Open Database and relaxing it with the learned potential PET-OMat"}, "ground_state": {"method": "r²SCAN", "program": "dft", "energy_above_hull_meV_per_atom": 27, "magnetic_order": "none"}, "notes_on_the_results": {"notes": ["Its heat of solution on Nb is 0.42 eV, counted from Si (space group Fd-3m). That is for the growth of the host that favours the solute most, with a chemical potential, counted from the element at 0 K, of −1.65 eV for Nb, in equilibrium with N₂ gas at 1000 K and 1 bar and solid TiN from the Materials Project. It would be 0.78 eV on Ti1, 1.03 eV on Ti2, 4.39 eV on N1 and 4.60 eV on N2, in the growth that favours each. So those differences aren't site preferences. In a growth in which the host is poorest in Nb, the Si prefers the site of Nb to that of Ti1 by 0.37 eV. In a growth in which the host is poorest in Ti, the Si prefers the site of Nb to that of Ti1 by 0.37 eV. In a growth in which the host is poorest in N, the Si prefers the site of Nb to that of Ti1 by 0.37 eV. At saturation the heat on Nb is 1.77 eV, with chemical potentials, counted from the elements at 0 K, of −0.55 eV for Si and −0.85 eV for Nb, in equilibrium with solid TiN from the Materials Project, solid Si₃N₄ from the Materials Project and solid Nb₅Si₃ from the Materials Project. The higher that is, the less dissolves. The host lies 27 meV per atom above its competing phases, which set the chemical potentials. Its own atoms' are on average that much higher, and one element's may be several times that, which would shift the heats.", "Relaxing moves the nearest atoms: 6 N by 0.21 Å inwards on average. By the cell's stress and the host's bulk modulus, each atom of Si would shrink the crystal by 5.6 Å³, or 58% of a mean atom's volume. For the fixed cell's strain, 0.02 eV has been taken off its energy there. No moment was put on the solute."]}, "run_times": {"this_property": ["Choice of a supercell: 2 s on 16 vCPUs (AMD EPYC).", "r²SCAN single point, 3 runs (16 atoms, 1,080 k-points): 63 to 65 s each on 4 vCPUs (AMD EPYC), summing to 3.2 min.", "r²SCAN single point, 10 runs (96 atoms): from 75 s (3×3×3 k-mesh, spin-polarised) to 6.2 min (180 k-points) on 16 vCPUs (AMD EPYC), summing to 27 min.", "r²SCAN relaxation in a fixed cell, 10 runs (96 atoms, 3×3×3 k-mesh): from 49 s (4 steps) to 2.5 min (6 steps) on 16 vCPUs (AMD EPYC), summing to 14 min.", "Together these used 11 vCPU-hours.", "Its runs, timed or not, include those on the perfect crystal, but not any shared ones behind its elements' energies and its competing phases."]}}